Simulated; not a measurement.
{"material": "Zr on Ga₂AsP(001)", "family": "semiconductors under one contact", "design": {"semiconductor": "Ga2AsP", "face": "(001)", "contact": "Zr"}, "name": "Zr on Ga₂AsP(001)", "semiconductor": "Ga2AsP", "semiconductor_face": "(001)", "contact": "Zr", "contact_structure": "hcp", "contact_space_group": "P6_3/mmc", "spin": "none, so any magnetic order is left out", "terminating_element": null, "segregated_element": null, "method": "Periodic cells of alternating semiconductor and contact, each with two interfaces and its own orientation of the contact, which takes the strain. The learned potential PET-MAD chose each cell's endings and arrangement. Our DFT code then relaxed all but the semiconductor's middle in r²SCAN (PAW, 480 eV). A barrier joins r²SCAN's Fermi level to the bulk's HSE06 band edges through the electrostatic potential in that middle, with spin–orbit coupling in the valence edge. It and the interface energy are means of the cell's two interfaces. The interface energy is against the bulk semiconductor and the strained contact, whose strain energy is the learned potential's, at the chemical potentials given, which are in the middle of any range that is left free, and against the pure element for any added atoms. That with no reservoir has each cell at the potentials that favour it least, of those that the two crystals allow with the difference between the two mixed elements held as given. A relaxation has settled once its forces are under 0.12 eV/Å and the next step promises under 0.03 eV, or once they are under 0.35 eV/Å and two steps have gained under 0.03 eV.", "check_against_measurements": {"summary": "The calculated electron barriers were compared with 84 published values, for cleanly laid metals and a few silicides on 16 semiconductors, and their difference between two semiconductors under one contact was 0.42 eV off (root mean square), or 0.38 eV without two partly finished cases. Diamond, SiC, GaN and ZnO were then set aside, as their barriers had been 0.6 to 1.2 eV off in separate checks of changing the contact, and on the other eleven it was 0.30 eV off, against 0.58 eV for predicting none, with barriers that were 0.16 eV too low on average, and nearly 0.4 eV on ZnS, ZnTe and CdTe. The difference between two contacts on one III–V crystal was worse than predicting none, and so was that between two nitrides or other such compounds on Si or Ge. On Ge, counting a later comparison, six of the seven contacts that were calculated under 0.35 eV measure 0.49 to 0.60. The ordered alloys, InAs, GaSb, AlSb, AlP, BP, BAs, BeTe, CdSe, the polar faces of CdS, compound contacts on any of these but Si and Ge, hole barriers, interface energies and the effect of changing the face are unchecked.", "properties": {"electron barrier": {"bar": "missed, with an error in a change of 0.42 eV, against a bar of 0.40 and 1.50 for predicting no change, once two partly finished cases are counted", "least_change_taken_as_resolved": "0.45 eV"}}, "failed": {"a barrier's change between two contacts on one III–V crystal": "an error in a change of 0.22 eV, against a bar of 0.40 and 0.17 for predicting no change", "a barrier's change between two nitrides or other such compounds on Si or Ge": "an error in a change of 0.36 eV, against a bar of 0.40 and 0.26 for predicting no change"}}, "notes": ["arsenic's chemical potential is against its layers as r²SCAN relaxed them, which lie much further apart than in grey arsenic", "every interface is clean and at 0 K; the search lets the outer 3 to 4 Å of each crystal mix, which for a reactive metal can take up most or all of the contact, as that may be only 11 Å thick", "the search is short and can miss the lowest arrangement, and the barriers have no image lowering or band bending", "the k-mesh is shifted to leave out the zone's centre, so states at a band's very edge aren't sampled; a negative barrier means that the Fermi level lies in the band, and its size is rough", "VASP supplied the band edges' small steps from the k-mesh to the true extrema, and the spin–orbit shift", "the two mixed elements' chemical potentials differ as the energies of formation of GaAs and GaP do, or as nearly as the contact allows", "Ga₂AsP is an ordered crystal, which stands for the alloy with equal parts"], "caution": "Some of these results are doubtful; see the notes after them.", "electron_barrier_eV": 0.66, "hole_barrier_eV": 1.14, "hse06_band_gap_eV": 1.81, "interface_energy_J_per_m2": -1.9, "interface_energy_with_no_reservoir_J_per_m2": -1.66, "values_are": "means over the cells", "cells_without_a_result": 0, "barrier_standard_error_eV": 0.14, "barrier_standard_error_is": "from the difference between a cell's two interfaces", "chemical_potentials_against_the_elements_eV": {"Ga": -0.44, "As": -0.44, "P": -0.59, "Zr": 0.0}, "cells": [{"contact_face": "(0001)", "contact_strains_percent": [-1.1, -4.8], "area_angstrom2": 77.2, "formula": "As26Ga45P26Zr52", "electron_barrier_eV": 0.7, "hole_barrier_eV": 1.11, "interface_energy_J_per_m2": -2.07, "k_mesh": [6, 2, 1], "largest_force_eV_per_angstrom": 0.06, "relaxation_settled": true, "thickest_mixed_layer_angstrom": 3.1, "contact_atoms": 52, "contact_atoms_over_3.6_angstrom_from_the_semiconductors": 18, "structure_from_the_learned_potential": {"lattice_angstrom": [[3.93, 3.931, 0.0], [-11.791, 7.861, 0.0], [0.876, -1.185, 41.387]], "species": ["Zr", "Zr", "Zr", "Zr", "Zr", "Zr", "Zr", "Zr", "Zr", "P", "P", "P", "P", "P", "Zr", "Zr", "Zr", "Zr", "Zr", "P", "Zr", "Zr", "Zr", "Ga", "Ga", "Ga", "Ga", "Ga", "As", "As", "As", "As", "As", "Ga", "Ga", "Ga", "Ga", "Ga", "P", "P", "P", "P", "P", "Ga", "Ga", "Ga", "Ga", "Ga", "As", "As", "As", "As", "As", "Ga", "Ga", "Ga", "Ga", "Ga", "P", "P", "P", "P", "P", "Ga", "Ga", "Ga", "Ga", "Ga", "As", "As", "As", "As", "As", "Ga", "Ga", "Ga", "Ga", "Ga", "P", "P", "P", "P", "P", "Ga", "Ga", "Ga", "Ga", "Ga", "As", "As", "As", "As", "As", "Ga", "Ga", "Ga", "Ga", "Ga", "P", "P", "P", "P", "P", "Ga", "Ga", "Ga", "Ga", "Ga", "Zr", "Zr", "Zr", "As", "Zr", "Zr", "Zr", "Zr", "Zr", "As", "As", "As", "As", "As", "Zr", "Zr", "Zr", "Zr", "Zr", "Zr", "Zr", "Zr", "Zr", "Zr", "Zr", "Zr", "Zr", "Zr", "Zr", "Zr", "Zr", "Zr", "Zr", "Zr", "Zr", "Zr", "Zr", "Zr", "Zr", "Zr", "Zr"], "cartesian_positions_angstrom": [[-1.004, 2.061, -16.864], [-5.451, 6.647, -16.785], [-7.716, 8.787, -16.74], [-3.238, 4.374, -16.867], [1.824, 2.924, -16.768], [-2.387, 7.518, -16.736], [-8.546, 5.734, -16.638], [-0.175, 5.222, -15.795], [-10.786, 7.872, -15.727], [-2.21, 3.11, -14.781], [-6.349, 9.364, -14.581], [2.288, 4.354, -14.649], [-6.461, 5.548, -14.63], [-2.579, 5.928, -14.657], [-4.572, 3.949, -13.989], [-4.382, 7.688, -13.906], [-8.206, 7.258, -13.881], [0.253, 2.634, -13.906], [-8.282, 10.439, -13.116], [-10.232, 8.525, -12.926], [-2.603, 1.743, -12.523], [-2.307, 5.892, -12.022], [-6.217, 5.612, -11.888], [-0.547, 3.694, -11.454], [-7.164, 8.122, -11.43], [-4.125, 3.819, -11.288], [-4.433, 7.831, -11.152], [-0.356, 0.444, -11.149], [-7.819, 9.98, -9.93], [0.01, 5.724, -9.882], [-7.869, 5.994, -9.763], [-3.966, 5.796, -9.725], [-0.016, 2.17, -9.591], [-9.736, 9.824, -8.345], [-5.933, 9.898, -8.361], [-1.932, 5.849, -8.314], [-5.964, 5.866, -8.242], [-1.983, 1.934, -8.224], [-9.814, 7.882, -6.974], [-5.889, 3.883, -6.97], [-5.893, 7.896, -7.004], [1.97, 3.895, -6.947], [-1.99, 3.92, -6.948], [-7.861, 7.862, -5.61], [-3.93, 3.931, -5.61], [-3.93, 7.862, -5.61], [0.0, 0.0, -5.61], [0.0, 3.931, -5.61], [-7.861, 9.827, -4.171], [-3.93, 5.896, -4.171], [-7.861, 5.896, -4.171], [0.0, 1.965, -4.171], [0.0, 5.896, -4.171], [-9.826, 9.827, -2.731], [-5.896, 5.896, -2.731], [-5.896, 9.827, -2.731], [-1.965, 1.965, -2.731], [-1.965, 5.896, -2.731], [-9.826, 7.862, -1.39], [-5.896, 3.931, -1.39], [-5.896, 7.862, -1.39], [1.965, 3.931, -1.39], [-1.965, 3.931, -1.39], [-7.861, 7.862, -0.048], [-3.93, 3.931, -0.048], [-3.93, 7.862, -0.048], [0.0, 0.0, -0.048], [0.0, 3.931, -0.048], [-7.861, 9.827, 1.39], [-3.93, 5.896, 1.39], [-7.861, 5.896, 1.39], [0.0, 1.965, 1.39], [0.0, 5.896, 1.39], [-9.826, 9.827, 2.83], [-5.896, 5.896, 2.83], [-5.896, 9.827, 2.83], [-1.965, 1.965, 2.83], [-1.965, 5.896, 2.83], [-9.826, 7.862, 4.172], [-5.896, 3.931, 4.172], [-5.896, 7.862, 4.172], [1.965, 3.931, 4.172], [-1.965, 3.931, 4.172], [-7.861, 7.862, 5.513], [-3.93, 3.931, 5.513], [-3.93, 7.862, 5.513], [0.0, 0.0, 5.513], [0.0, 3.931, 5.513], [-7.841, 9.836, 6.971], [-3.978, 5.888, 6.978], [-7.806, 5.911, 6.961], [0.027, 1.962, 6.944], [-0.025, 5.883, 6.955], [-5.836, 9.798, 8.335], [-1.952, 2.013, 8.312], [1.978, 2.019, 8.376], [-2.005, 5.914, 8.374], [-5.908, 5.858, 8.502], [-2.031, 3.91, 9.711], [-9.841, 7.887, 9.748], [-5.864, 7.946, 9.81], [-2.112, 7.763, 9.81], [1.936, 4.007, 9.776], [-7.88, 8.133, 11.133], [-0.09, 4.448, 11.152], [-4.14, 3.539, 11.152], [0.003, 0.21, 11.176], [-4.004, 7.367, 11.365], [-5.956, 10.015, 11.863], [-1.822, 2.236, 11.807], [1.903, 2.243, 11.852], [-7.161, 5.885, 12.072], [-0.027, 0.325, 13.899], [-3.945, 4.456, 13.801], [-7.857, 8.033, 13.943], [0.035, 4.289, 13.896], [-3.95, 8.216, 14.107], [-1.82, 6.355, 14.443], [-1.997, 2.389, 14.545], [-5.98, 10.154, 14.618], [1.957, 2.27, 14.625], [-5.838, 6.226, 14.838], [0.092, 6.075, 16.665], [-7.998, 6.4, 16.752], [2.304, 4.093, 16.712], [-5.937, 4.226, 16.75], [-10.268, 8.409, 16.77], [-0.43, 2.914, 16.773], [-7.497, 9.578, 16.802], [-2.843, 5.105, 16.699], [-5.088, 7.49, 17.122], [-2.456, 3.265, 19.3], [0.52, 4.178, 19.481], [-4.662, 5.455, 19.387], [-1.657, 6.375, 19.362], [-7.048, 7.752, 19.548], [-3.713, 8.648, 19.567], [-9.133, 9.962, 19.365], [-6.003, 10.595, 19.427], [-0.358, 1.088, 19.436], [0.214, 5.987, 21.982], [-0.567, 2.938, 22.157], [-5.895, 4.248, 22.112], [-2.831, 5.105, 21.97], [-8.169, 6.45, 22.233], [-5.06, 7.286, 22.031], [-10.169, 8.602, 21.854], [-7.147, 9.661, 22.336], [2.3, 3.815, 22.201]]}, "structure_relaxed_in_r2scan": {"lattice_angstrom": [[3.93, 3.931, 0.0], [-11.791, 7.861, 0.0], [0.84, -1.265, 41.358]], "species": ["Zr", "Zr", "Zr", "Zr", "Zr", "Zr", "Zr", "Zr", "Zr", "P", "P", "P", "P", "P", "Zr", "Zr", "Zr", "Zr", "Zr", "P", "Zr", "Zr", "Zr", "Ga", "Ga", "Ga", "Ga", "Ga", "As", "As", "As", "As", "As", "Ga", "Ga", "Ga", "Ga", "Ga", "P", "P", "P", "P", "P", "Ga", "Ga", "Ga", "Ga", "Ga", "As", "As", "As", "As", "As", "Ga", "Ga", "Ga", "Ga", "Ga", "P", "P", "P", "P", "P", "Ga", "Ga", "Ga", "Ga", "Ga", "As", "As", "As", "As", "As", "Ga", "Ga", "Ga", "Ga", "Ga", "P", "P", "P", "P", "P", "Ga", "Ga", "Ga", "Ga", "Ga", "As", "As", "As", "As", "As", "Ga", "Ga", "Ga", "Ga", "Ga", "P", "P", "P", "P", "P", "Ga", "Ga", "Ga", "Ga", "Ga", "Zr", "Zr", "Zr", "As", "Zr", "Zr", "Zr", "Zr", "Zr", "As", "As", "As", "As", "As", "Zr", "Zr", "Zr", "Zr", "Zr", "Zr", "Zr", "Zr", "Zr", "Zr", "Zr", "Zr", "Zr", "Zr", "Zr", "Zr", "Zr", "Zr", "Zr", "Zr", "Zr", "Zr", "Zr", "Zr", "Zr", "Zr", "Zr"], "cartesian_positions_angstrom": [[-1.005, 2.054, -16.87], [-5.44, 6.677, -16.778], [-7.67, 8.801, -16.694], [-3.233, 4.432, -16.845], [1.806, 2.912, -16.828], [-2.415, 7.538, -16.698], [-8.554, 5.775, -16.608], [-0.156, 5.231, -15.872], [-10.818, 7.851, -15.66], [-2.275, 3.047, -14.833], [-6.338, 9.375, -14.519], [2.236, 4.322, -14.67], [-6.48, 5.551, -14.601], [-2.538, 5.954, -14.625], [-4.574, 3.948, -13.997], [-4.384, 7.684, -13.886], [-8.214, 7.25, -13.818], [0.2, 2.644, -13.966], [-8.369, 10.404, -13.123], [-10.305, 8.531, -12.969], [-2.622, 1.743, -12.546], [-2.318, 5.886, -12.01], [-6.207, 5.639, -11.906], [-0.477, 3.655, -11.467], [-7.197, 8.124, -11.359], [-4.116, 3.802, -11.293], [-4.435, 7.844, -11.138], [-0.368, 0.459, -11.172], [-7.84, 9.992, -9.894], [-0.0, 5.73, -9.864], [-7.879, 5.971, -9.743], [-3.973, 5.8, -9.705], [-0.003, 2.155, -9.58], [-9.745, 9.823, -8.318], [-5.946, 9.886, -8.342], [-1.941, 5.851, -8.317], [-5.974, 5.864, -8.239], [-1.99, 1.941, -8.245], [-9.814, 7.878, -6.953], [-5.89, 3.888, -6.955], [-5.899, 7.89, -6.981], [1.974, 3.908, -6.933], [-1.984, 3.919, -6.94], [-7.861, 7.862, -5.61], [-3.93, 3.931, -5.61], [-3.93, 7.862, -5.61], [0.0, 0.0, -5.61], [0.0, 3.931, -5.61], [-7.861, 9.827, -4.171], [-3.93, 5.896, -4.171], [-7.861, 5.896, -4.171], [0.0, 1.965, -4.171], [0.0, 5.896, -4.171], [-9.826, 9.827, -2.731], [-5.896, 5.896, -2.731], [-5.896, 9.827, -2.731], [-1.965, 1.965, -2.731], [-1.965, 5.896, -2.731], [-9.826, 7.862, -1.39], [-5.896, 3.931, -1.39], [-5.896, 7.862, -1.39], [1.965, 3.931, -1.39], [-1.965, 3.931, -1.39], [-7.861, 7.862, -0.048], [-3.93, 3.931, -0.048], [-3.93, 7.862, -0.048], [0.0, 0.0, -0.048], [0.0, 3.931, -0.048], [-7.861, 9.827, 1.39], [-3.93, 5.896, 1.39], [-7.861, 5.896, 1.39], [0.0, 1.965, 1.39], [0.0, 5.896, 1.39], [-9.826, 9.827, 2.83], [-5.896, 5.896, 2.83], [-5.896, 9.827, 2.83], [-1.965, 1.965, 2.83], [-1.965, 5.896, 2.83], [-9.826, 7.862, 4.172], [-5.896, 3.931, 4.172], [-5.896, 7.862, 4.172], [1.965, 3.931, 4.172], [-1.965, 3.931, 4.172], [-7.861, 7.862, 5.513], [-3.93, 3.931, 5.513], [-3.93, 7.862, 5.513], [0.0, 0.0, 5.513], [0.0, 3.931, 5.513], [-7.842, 9.837, 6.956], [-3.984, 5.887, 6.965], [-7.81, 5.908, 6.956], [0.005, 1.966, 6.937], [-0.037, 5.887, 6.952], [-5.846, 9.79, 8.342], [-1.969, 2.037, 8.33], [1.97, 2.024, 8.352], [-2.02, 5.912, 8.388], [-5.912, 5.842, 8.507], [-2.067, 3.925, 9.717], [-9.865, 7.902, 9.682], [-5.883, 7.927, 9.781], [-2.129, 7.763, 9.823], [1.902, 4.001, 9.731], [-7.897, 8.151, 11.077], [-0.135, 4.477, 11.138], [-4.182, 3.472, 11.186], [-0.005, 0.235, 11.132], [-4.056, 7.389, 11.391], [-5.996, 10.064, 11.823], [-1.847, 2.21, 11.802], [1.915, 2.26, 11.792], [-7.207, 5.927, 12.077], [0.002, 0.284, 13.872], [-3.841, 4.408, 13.853], [-7.815, 8.016, 13.903], [0.047, 4.227, 13.888], [-3.942, 8.216, 14.125], [-1.79, 6.348, 14.477], [-1.962, 2.27, 14.518], [-5.957, 10.157, 14.595], [1.989, 2.222, 14.554], [-5.808, 6.221, 14.885], [0.161, 6.064, 16.682], [-8.029, 6.372, 16.759], [2.287, 3.988, 16.681], [-5.872, 4.224, 16.8], [-10.223, 8.427, 16.744], [-0.505, 2.908, 16.782], [-7.41, 9.545, 16.811], [-2.825, 5.146, 16.785], [-5.021, 7.42, 17.231], [-2.455, 3.24, 19.285], [0.547, 4.187, 19.466], [-4.601, 5.386, 19.439], [-1.635, 6.372, 19.408], [-7.076, 7.779, 19.542], [-3.608, 8.724, 19.526], [-9.042, 10.024, 19.362], [-5.954, 10.57, 19.46], [-0.349, 1.112, 19.32], [0.232, 6.0, 21.988], [-0.5, 2.972, 22.197], [-5.909, 4.269, 22.128], [-2.802, 5.097, 21.964], [-8.167, 6.482, 22.244], [-5.015, 7.307, 21.949], [-10.227, 8.638, 21.737], [-7.127, 9.656, 22.415], [2.387, 3.831, 22.106]]}}, {"contact_face": "(0001)", "contact_strains_percent": [2.8, -1.1], "area_angstrom2": 46.3, "formula": "As15Ga28P15Zr28", "electron_barrier_eV": 0.63, "hole_barrier_eV": 1.18, "interface_energy_J_per_m2": -1.74, "rough_electron_barriers_at_the_semiconductors_upper_and_lower_faces_from_the_field_in_its_middle_eV": [0.9, 0.36], "k_mesh": [6, 4, 1], "largest_force_eV_per_angstrom": 0.084, "relaxation_settled": true, "thickest_mixed_layer_angstrom": 6.1, "contact_atoms": 28, "contact_atoms_over_3.6_angstrom_from_the_semiconductors": 7, "structure_from_the_learned_potential": {"lattice_angstrom": [[3.93, 3.931, 0.0], [-7.861, 3.931, 0.0], [-0.902, -0.732, 39.319]], "species": ["P", "Zr", "Zr", "Zr", "Zr", "Zr", "P", "P", "Ga", "Zr", "Zr", "Zr", "Ga", "Ga", "Ga", "Zr", "As", "As", "As", "Ga", "Ga", "Ga", "P", "P", "P", "Ga", "Ga", "Ga", "As", "As", "As", "Ga", "Ga", "Ga", "P", "P", "P", "Ga", "Ga", "Ga", "As", "As", "As", "Ga", "Ga", "Ga", "P", "P", "P", "Ga", "Ga", "Ga", "As", "As", "As", "Ga", "Ga", "Ga", "Ga", "P", "P", "P", "Zr", "Ga", "Ga", "Zr", "Zr", "Zr", "As", "As", "As", "Zr", "Zr", "Zr", "Zr", "Zr", "Zr", "Zr", "Zr", "Zr", "Zr", "Zr", "Zr", "Zr", "Zr", "Zr"], "cartesian_positions_angstrom": [[-0.296, 3.379, -16.859], [-3.623, 7.488, -15.795], [-3.946, 4.2, -15.777], [-1.244, 5.339, -15.537], [1.574, 2.294, -15.532], [-1.867, 1.903, -15.515], [-5.754, 3.863, -13.934], [-1.922, 3.821, -13.465], [2.151, 3.932, -13.435], [-3.74, 5.752, -12.913], [-3.913, 2.098, -12.818], [0.118, 1.971, -12.802], [-5.674, 3.979, -11.504], [3.515, 3.846, -10.914], [1.09, 4.015, -10.99], [-1.97, 3.943, -10.835], [-3.941, 2.098, -9.903], [-3.92, 5.648, -9.843], [-0.069, 2.064, -9.776], [-5.896, 5.86, -8.345], [-1.994, 5.96, -8.302], [-2.033, 1.942, -8.262], [-5.906, 3.942, -6.958], [1.976, 3.898, -6.984], [-1.965, 3.951, -6.964], [-3.93, 3.931, -5.61], [0.0, 0.0, -5.61], [0.0, 3.931, -5.61], [-3.93, 5.896, -4.171], [0.0, 1.965, -4.171], [0.0, 5.896, -4.171], [-5.896, 5.896, -2.731], [-1.965, 1.965, -2.731], [-1.965, 5.896, -2.731], [-5.896, 3.931, -1.39], [1.965, 3.931, -1.39], [-1.965, 3.931, -1.39], [-3.93, 3.931, -0.048], [0.0, 0.0, -0.048], [0.0, 3.931, -0.048], [-3.93, 5.896, 1.39], [0.0, 1.965, 1.39], [0.0, 5.896, 1.39], [-5.896, 5.896, 2.83], [-1.965, 1.965, 2.83], [-1.965, 5.896, 2.83], [-5.896, 3.931, 4.172], [1.965, 3.931, 4.172], [-1.965, 3.931, 4.172], [-3.93, 3.931, 5.513], [0.0, 0.0, 5.513], [0.0, 3.931, 5.513], [-3.842, 5.906, 6.905], [0.028, 1.989, 7.036], [0.024, 5.856, 6.967], [-5.744, 5.784, 8.348], [-1.979, 2.251, 8.431], [-1.943, 5.664, 8.444], [-3.225, 4.014, 10.002], [-5.605, 3.784, 9.762], [2.673, 3.171, 10.279], [-0.248, 4.03, 10.76], [0.248, 1.483, 10.682], [-2.6, 1.812, 10.834], [-3.202, 6.188, 11.169], [-1.912, 3.919, 12.733], [1.816, 3.758, 12.717], [-5.71, 3.841, 12.865], [0.06, 1.761, 13.478], [-0.02, 5.806, 13.639], [-3.902, 5.811, 13.733], [-0.065, 3.798, 15.575], [-0.723, 0.496, 15.718], [-3.217, 3.384, 15.761], [-2.124, 6.215, 15.733], [-5.712, 5.468, 15.72], [0.541, 2.131, 18.291], [-4.131, 6.718, 18.272], [-1.756, 4.499, 18.36], [-2.605, 1.326, 18.13], [-5.005, 3.692, 18.326], [-0.817, 0.724, 20.785], [-5.505, 5.411, 20.896], [-3.15, 3.097, 20.822], [0.104, 3.995, 20.81], [-2.446, 6.286, 20.954]]}, "structure_relaxed_in_r2scan": {"lattice_angstrom": [[3.93, 3.931, 0.0], [-7.861, 3.931, 0.0], [-1.12, -0.65, 39.192]], "species": ["P", "Zr", "Zr", "Zr", "Zr", "Zr", "P", "P", "Ga", "Zr", "Zr", "Zr", "Ga", "Ga", "Ga", "Zr", "As", "As", "As", "Ga", "Ga", "Ga", "P", "P", "P", "Ga", "Ga", "Ga", "As", "As", "As", "Ga", "Ga", "Ga", "P", "P", "P", "Ga", "Ga", "Ga", "As", "As", "As", "Ga", "Ga", "Ga", "P", "P", "P", "Ga", "Ga", "Ga", "As", "As", "As", "Ga", "Ga", "Ga", "Ga", "P", "P", "P", "Zr", "Ga", "Ga", "Zr", "Zr", "Zr", "As", "As", "As", "Zr", "Zr", "Zr", "Zr", "Zr", "Zr", "Zr", "Zr", "Zr", "Zr", "Zr", "Zr", "Zr", "Zr", "Zr"], "cartesian_positions_angstrom": [[-0.155, 3.165, -16.856], [-3.553, 7.513, -15.752], [-3.768, 4.135, -15.765], [-1.048, 5.192, -15.481], [1.729, 2.262, -15.378], [-1.757, 1.879, -15.413], [-5.584, 3.656, -14.029], [-1.936, 3.822, -13.428], [2.136, 3.966, -13.326], [-3.656, 5.769, -12.884], [-3.881, 2.083, -12.726], [-0.005, 2.144, -12.738], [-5.698, 4.094, -11.634], [3.524, 3.87, -10.937], [1.082, 4.038, -10.855], [-1.979, 3.974, -10.754], [-3.949, 2.133, -9.87], [-3.932, 5.678, -9.842], [-0.074, 2.058, -9.751], [-5.889, 5.869, -8.337], [-2.008, 5.965, -8.298], [-2.056, 1.933, -8.251], [-5.901, 3.947, -6.942], [1.971, 3.896, -6.96], [-1.969, 3.954, -6.968], [-3.93, 3.931, -5.61], [0.0, 0.0, -5.61], [0.0, 3.931, -5.61], [-3.93, 5.896, -4.171], [0.0, 1.965, -4.171], [0.0, 5.896, -4.171], [-5.896, 5.896, -2.731], [-1.965, 1.965, -2.731], [-1.965, 5.896, -2.731], [-5.896, 3.931, -1.39], [1.965, 3.931, -1.39], [-1.965, 3.931, -1.39], [-3.93, 3.931, -0.048], [0.0, 0.0, -0.048], [0.0, 3.931, -0.048], [-3.93, 5.896, 1.39], [0.0, 1.965, 1.39], [0.0, 5.896, 1.39], [-5.896, 5.896, 2.83], [-1.965, 1.965, 2.83], [-1.965, 5.896, 2.83], [-5.896, 3.931, 4.172], [1.965, 3.931, 4.172], [-1.965, 3.931, 4.172], [-3.93, 3.931, 5.513], [0.0, 0.0, 5.513], [0.0, 3.931, 5.513], [-3.841, 5.904, 6.904], [0.023, 1.98, 6.998], [0.004, 5.865, 6.971], [-5.758, 5.756, 8.33], [-1.958, 2.232, 8.425], [-1.955, 5.625, 8.485], [-3.312, 4.055, 10.052], [-5.668, 3.772, 9.775], [2.628, 3.218, 10.224], [-0.289, 4.087, 10.741], [0.199, 1.54, 10.597], [-2.628, 1.862, 10.798], [-3.327, 6.199, 11.192], [-1.983, 3.939, 12.719], [1.819, 3.784, 12.642], [-5.752, 3.844, 12.838], [0.055, 1.803, 13.452], [-0.074, 5.799, 13.643], [-3.964, 5.814, 13.696], [-0.092, 3.768, 15.602], [-0.715, 0.498, 15.678], [-3.216, 3.305, 15.848], [-2.172, 6.157, 15.67], [-5.739, 5.485, 15.702], [0.544, 2.192, 18.291], [-4.094, 6.587, 18.207], [-1.669, 4.551, 18.308], [-2.576, 1.216, 18.097], [-5.154, 3.733, 18.266], [-0.752, 0.658, 20.635], [-5.5, 5.425, 20.865], [-3.141, 3.098, 20.666], [0.122, 3.994, 20.847], [-2.43, 6.238, 20.911]]}}], "notes_on_the_results": {"notes": ["in cells 1 and 2 the two interfaces together are rich in the semiconductor's anions, as the search could choose among a face's endings and add atoms; a real contact with fewer to draw on could have another barrier", "in all of its cells the two crystals have mixed, so the interface isn't abrupt: the barrier there is that of the mixed layer found, and not of the contact's own crystal and face, and the interface energy includes the heat of that reaction, as far as this thin cell and short search let it go", "the search could add or remove atoms at the chemical potentials given, as if from a reservoir, and the interface energy includes what that gained; had the two crystals been their only source, with pure elements left over or the alloy's proportions shifted, the same cells would give −1.66 J/m², or less if those elements reacted in turn", "along (001) this ordered alloy is a stack of pure planes, and the search tried only three of each face's four endings, so which parent compound's layer meets the contact, and a surplus of up to a plane, may come from that limit or from only a slight preference"]}, "run_times": ["structure search with the learned potential PET-MAD, 2 runs (86 to 149 atoms): 399 to 424 s each on 16 vCPUs (AMD EPYC, Intel Xeon).", "r²SCAN relaxation in our DFT code, 2 runs (86 to 149 atoms): 540 to 746 s each on 16 vCPUs (AMD EPYC).", "r²SCAN single point in our DFT code (149 atoms): 1,074 s on 16 vCPUs (AMD EPYC).", "r²SCAN single point in our DFT code (86 atoms): 99 s on 16 vCPUs (AMD EPYC)."]}